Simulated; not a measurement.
{"formula": "Rb4VSe4", "space_group": "P4_2/nmc", "property": "band gap", "method": {"name": "HSE06, without phonons or spin–orbit coupling", "program": "dft", "known_error": "In our tests on 44 magnetic insulators of 3d metals, HSE06 missed the measured gap, mostly an edge of absorption, by 0.7 eV on average, and was usually too wide."}, "notes": ["The least direct gap is taken within one spin.", "HSE06's band edges were sought on its k-mesh, at points where the ground state's bands lie at or near their edges, and where its own levels pointed to a narrower gap. So a place that symmetry doesn't fix is usually taken from those bands, and is only rough.", "HSE06 can open a false gap in a magnetic chalcogenide, pnictide or intermetallic compound of V, Cr, Fe, Co or Ni that is really a metal, or make a real gap far too wide: in one of our tests three times the measured one.", "Coordinates of k are in the reciprocal axes of the conventional cell.", "The remaining notes are on the crystal's structure and ground state.", "r²SCAN+rVV10 can choose the wrong magnetic order, or give one to a crystal that really has none."], "caution": "The crystal's structure or ground state is in some doubt; see the notes after the results.", "values": {"band_gap_eV": 1.88, "gap_type": "indirect, but nearly direct", "valence_top_at": "Γ", "conduction_bottom_at": "near k = (0.5, 0.5, 0.2)", "least_direct_gap_eV": 1.91, "least_direct_gap_at": "Γ"}, "structure": {"origin_choice": 2, "cell": {"a": 9.464, "c": 7.148}, "sites": [["Rb", "8g", 0.25, 0.0272, 0.595], ["V", "2a", 0.75, 0.25, 0.75], ["Se", "8g", 0.25, 0.5407, 0.0724]], "relaxed_in": "r²SCAN+rVV10", "starting_structure": "a guess, made by putting other elements into another crystal's structure, and relaxing or resizing it with learned potentials"}, "ground_state": {"method": "r²SCAN+rVV10", "program": "dft", "energy_above_hull_meV_per_atom": 0, "band_gap_eV": 0.42, "magnetic_order": "ferromagnetic", "kind_of_order_is_decided_in_this_method": false}, "notes_on_the_results": {"notes": ["Both edges belong to the majority spin.", "The remaining notes are on the crystal's structure and ground state.", "The magnetic order is undecided, since the lowest states are too close to rank with confidence. The spins lie 7.1 Å or more apart and hardly couple, so they would be paramagnetic at all but the lowest temperatures.", "The gap depends on the order: in r²SCAN+rVV10 and on the same k-points, another state, with opposed spins and no net moment, has a gap that is 0.06 eV wider."]}, "run_times": {"this_property": ["HSE06 single point with band energies (18 atoms, 3×3×3 k-mesh, bands at 8 k-points, spin-polarised): 70 s on 32 vCPUs (Intel Xeon)."]}}